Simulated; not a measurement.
{"formula": "LaCoPd2Ga4", "space_group": "R-3m", "property": "plasma frequency and Fermi velocity", "method": {"name": "r²SCAN", "program": "The DFT code and BoltzTraP2 26.3.1", "known_error": "In our tests on 28 metals, its plasma frequencies missed the measured ones by 13% in the median and were mostly too high, most of all in the magnets Fe and FeSn, at 1.7 and 2.6 times the measured."}, "notes": ["BoltzTraP2 interpolated the bands from 598 irreducible k-points. The sums over the Fermi surface are at 300 K, without spin–orbit coupling, averaged over magnetic domains. The plasma frequency is Drude's, unscreened. All electrons are taken to have one mean free path λ, which isn't calculated. Correlations that make electrons heavier are left out.", "These are the figures of the magnetic order that is given, and can change much with that order.", "The remaining notes are on the crystal's structure and ground state.", "r²SCAN puts the magnetic metals Cr, Fe and Co too low in energy beside many of their compounds, so one that has been made can seem unstable, most of all where that element is among its competing phases.", "r²SCAN can give a metal moments that are too large, or that the real one lacks, and can choose the wrong order."], "caution": "The crystal's structure or ground state is in some doubt; see the notes after the results.", "values": {"plasma_frequency_eV": 3.65, "rms_fermi_velocity_1e5_m_per_s": 4.7, "resistivity_times_mean_free_path_1e-16_ohm_m2": 18.4, "lowest_plasma_frequency_eV": 2.41, "highest_plasma_frequency_eV": 4.13, "resistivity_times_mean_free_path_along_best_axis_1e-16_ohm_m2": 14.8, "resistivity_times_mean_free_path_along_worst_axis_1e-16_ohm_m2": 34.8}, "structure": {"cell": {"a": 4.24, "c": 26.858}, "sites": [["La", "3a", 0, 0, 0], ["Co", "3b", 0, 0, 0.5], ["Pd", "6c", 0, 0, 0.2321], ["Ga", "6c", 0, 0, 0.1346], ["Ga", "6c", 0, 0, 0.4062]], "relaxed_in": "r²SCAN", "starting_structure": "a calculated one from the Alexandria database"}, "ground_state": {"method": "r²SCAN", "program": "dft", "energy_above_hull_meV_per_atom": 92, "magnetic_order": "antiferromagnetic"}, "notes_on_the_results": {"notes": ["The plasma frequency is 4.13 eV in the ab plane and 2.41 along c, with a root mean square of 3.65. On their own k-mesh, these sums have 0.40 states per eV and atom at the Fermi level.", "The resistivity times λ is 14.8 × 10⁻¹⁶ Ω m² in the ab plane and 34.8 along c, with a harmonic mean of 18.4.", "The remaining notes are on the crystal's structure and ground state.", "In its magnetic order, a distortion strains the crystal by up to 0.5% and shifts atoms by up to 0.01 Å, which is averaged out in the structure that is given."]}, "run_times": {"this_property": ["r²SCAN single point with band energies, 6 runs (16 atoms, 360 k-points, spin-polarised): from 35 s (bands at 82 k-points) to 4.2 min (bands at 320 k-points) on 16 vCPUs, summing to 8.8 min.", "BoltzTraP2, band interpolation and Boltzmann transport, 3 runs (16 atoms): from 4 s (16 bands, 82 irreducible k-points) to 5 s (18 bands, 598 irreducible k-points) on 4 vCPUs (AMD EPYC), summing to 14 s.", "Together these used 2.4 vCPU-hours."]}}